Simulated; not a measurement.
{"formula": "Cu2PuO6", "space_group": "P-1", "property": "altermagnetism and spin splitting", "method": {"name": "r²SCAN+U+rVV10 (U = 3 eV on Cu)", "program": "dft", "known_error": "Its classing of a given order agreed with a second analysis for all 137 antiferromagnets in our tests, so it is as sure as the calculated order and structure."}, "notes": ["These values belong to the calculated collinear order, which may well not be the real one, and another order would have others.", "The values leave out spin–orbit coupling.", "The remaining notes are on the crystal's structure and ground state.", "A partly filled 5f shell has several states in r²SCAN, and a calculation can end in one that is up to 0.1 eV per atom above the lowest, with another gap and another ranking of the magnetic orders.", "The moments on plutonium are the spins alone, without the orbital moment, which opposes the spin and is usually as large or larger. The real moments on plutonium, and their order, may be quite different, or they may vanish.", "r²SCAN puts the filled 5f levels of plutonium too high and the empty ones too low, so the real gap may be much wider than r²SCAN's, as it was by 1.5 to 2 eV in our tests of three dioxides.", "r²SCAN+U+rVV10 can choose the wrong magnetic order, or give one to a crystal that really has none."], "caution": "The crystal's structure or ground state is in some doubt; see the notes after the results.", "structure": {"cell": {"a": 3.615, "b": 7.409, "c": 8.721, "alpha": 68.42, "beta": 78.84, "gamma": 78.39}, "sites": [["Cu", "2i", 0.0909, 0.0117, 0.2899], ["Cu", "2i", 0.4376, 0.2356, 0.4207], ["Pu", "2i", 0.177, 0.3451, 0.8133], ["O", "2i", 0.0336, 0.7982, 0.611], ["O", "2i", 0.1022, 0.2823, 0.0312], ["O", "2i", 0.2205, 0.8439, 0.1673], ["O", "2i", 0.2394, 0.4097, 0.5968], ["O", "2i", 0.4317, 0.4749, 0.2174], ["O", "2i", 0.4156, 1.0357, 0.655]], "relaxed_in": "r²SCAN+U+rVV10 (U = 3 eV on Cu)", "starting_structure": "a calculated one from the Alexandria database"}, "values": {"is_altermagnet": false, "largest_spin_moment_within_a_sphere_μB": 1.01}, "ground_state": {"method": "r²SCAN+U+rVV10", "program": "dft", "energy_above_hull_meV_per_atom": 170, "magnetic_order": "antiferromagnetic"}, "notes_on_the_results": {"notes": ["In the calculated order, spins are opposed in all of the Cu2–Cu2 pairs at 3.22 Å and in none of the Cu2–Pu pairs at 3.43 Å. An element's sites are numbered as they come in the structure. The real crystal's pattern can be another.", "It isn't an altermagnet, since a translation takes one spin's atoms to the other's, which makes the two spins' bands the same at every k-point. None of the orders that were searched is one.", "The remaining notes are on the crystal's structure and ground state.", "The crystal's relaxation moved far from the starting structure.", "The crystal's strongest bonds, judged by their lengths, formed layers before its relaxation, and now form a three-dimensional network.", "The ground state's band edges weren't searched for again with spin–orbit coupling, so its gap with that may be too wide."]}}